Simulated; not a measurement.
{"formula": "SrPtBr4", "space_group": "I-4m2", "property": "refractive index and optical absorption", "method": {"name": "r²SCAN+rVV10 by independent particles, moved to HSE06's gap, without excitons, local fields, phonons or spin–orbit coupling", "program": "dft", "known_error": "In our tests on 54 crystals with direct gaps over 1.2 eV, it missed the refractive index measured below the gap by 3% on average, while Abbe numbers were about a quarter too high, and absorption near the edge was often only half the measured."}, "notes": ["If p, d or f levels of Pt form a band edge, spin–orbit coupling mixes them, which can brighten a weak or forbidden transition, though not one that parity forbids, and can shrink the spread between polarisations.", "The onsets share the error of HSE06's gap. In our tests on nine compounds of Pd, Pt or Ir without moments, none an oxide, fluoride or chloride, HSE06 missed the measured gap by 0.3 eV on average, either way.", "Coordinates of k are in the reciprocal axes of the conventional cell.", "The remaining notes are on the crystal's structure and ground state.", "In our tests on compounds of Rh, Ir, Pd, Pt or Au with oxygen or a halogen, the gap in r²SCAN+rVV10 was typically 30 to 50% narrower than HSE06's, which may itself be too wide.", "With spin–orbit coupling a gap in r²SCAN+rVV10 is usually too narrow, so it needn't be nearer the real one than the gap without."], "caution": "Some of these results are doubtful; see the notes after them.", "values": {"refractive_index_at_long_wavelengths": 1.95, "electronic_permittivity": 3.8, "refractive_index_at_589_nm": 2.01, "refractive_index_at_589_nm_by_polarisation": {"across c": 2.11, "along c": 1.8}, "birefringence_at_long_wavelengths": 0.266, "birefringence_at_589_nm": 0.303, "abbe_number": null, "onset_of_direct_absorption_at_1_per_μm_eV": 3.34, "onset_above_band_gap_eV": 0.73, "onset_of_direct_absorption_at_10_per_μm_eV": 4.77, "direct_absorption_at_589_nm_per_μm": 0, "efficiency_of_an_ideal_solar_cell_0.5_μm_thick_by_direct_absorption_percent": 2.5}, "structure": {"cell": {"a": 7.141, "c": 7.608}, "sites": [["Sr", "2a", 0, 0, 0], ["Pt", "2c", 0, 0.5, 0.25], ["Br", "8h", 0.2418, 0.7418, 0.25]], "relaxed_in": "r²SCAN+rVV10", "starting_structure": "a calculated one from the Alexandria database"}, "ground_state": {"method": "r²SCAN+rVV10", "program": "dft", "energy_above_hull_meV_per_atom": 88, "magnetic_order": "none"}, "notes_on_the_results": {"notes": ["Every transition is moved up by 1.03 eV, which makes the least direct gap 2.69 eV, as in HSE06. The band gap in HSE06 is 2.61 eV, and without phonons nothing is absorbed between the two.", "The transition across r²SCAN+rVV10's least direct gap, at the zone-boundary point k = (0.5, 0.5, 0), is forbidden or nearly so: its Kane energy 2|p|²/m is under 0.01 eV. The first transition at that point whose mean Kane energy is 1 eV or more lies 2.50 eV higher.", "Direct absorption that is under 1 per μm, but can still matter in a thick piece, begins at the least direct gap of 2.69 eV.", "Some polarisation reaches 1 per μm at 3.32 eV, and at 3.42 eV all of them do, a spread of 0.10 eV. By axis, it is first reached at 3.42 eV across c and 3.32 eV along c.", "Up to 10 eV, the mean ε₂, smoothed by 0.1 eV, has peaks of 4.0 at 6.0 eV and 4.4 at 8.6 eV.", "The mean index rises by 0.0492 from 656 to 486 nm, for an Abbe number of 20.5, which doesn't count, since the crystal absorbs at or near those wavelengths.", "Sunlight (AM1.5G) offers 4.9 mA/cm² above the band gap of 2.61 eV, of which a film 500 nm thick on a mirror, with no reflection at its front, absorbs 1.2 by direct transitions. With only the radiative loss of a perfect absorber with that gap, a film's efficiency would be 2.5%.", "Spin–orbit coupling, which is left out, narrows the least direct gap by 0.10 eV, and may move the onsets by as much."]}, "run_times": {"this_property": ["HSE06 single point with band energies (6 atoms, 75 k-points, bands at 4 k-points): 13 s on 16 vCPUs (Intel Xeon).", "r²SCAN+rVV10 single point with independent-particle optics (6 atoms, 5×5×5 k-mesh, 73 bands, k·p interpolation between the k-points): 34 s on 4 vCPUs (Intel Xeon).", "r²SCAN+rVV10 single point with independent-particle optics (6 atoms, 5×5×5 k-mesh, 1 k-point for the optics, 23 empty bands): 17 s on 4 vCPUs (Intel Xeon).", "Together these used 6.9 vCPU-minutes."]}}